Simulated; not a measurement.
{"formula": "La2Pd4BiAs3", "space_group": "P-4m2", "property": "relaxed structure and formation energy", "method": {"name": "r²SCAN", "program": "our DFT code", "known_error": "On compounds other than oxides and halides in our tests, it missed measured formation enthalpies by 0.06 eV per atom and volumes by 1.6% on average. Its competing phases and elements may have used any of our builds. Put on one zero, their energies agreed within 0.13 meV per atom in nine of ten, but about one magnetic run in fifty ended in another state."}, "notes": ["A learned potential took the relaxation's first steps, and DFT finished it. No distortion of lower symmetry was looked for, except any that an order of spins or orbitals brings, so the crystal may be unstable against one.", "The values with spin–orbit coupling rest on a further run, with no atom moved. All the others leave it out. In our tests on six compounds, our DFT code and VASP differed by 0.01 eV per atom on average in the coupling's effect on the formation energy.", "The hull is built from a list of measured and predicted phases of these elements, in the same method. Most of those were relaxed by a learned potential and then loosely by DFT, which in a few left the potential's cell as it was.", "In our tests the cohesive energies of 22 transition metals missed by 0.4 eV per atom on average, and a compound carries its elements' errors in proportion.", "Without spin–orbit coupling, which lowers free atoms of Tl, Pb, Bi and Po, the cohesive energy is too high.", "The states at the Fermi level are averaged over about 0.1 eV.", "A label such as Pd1 counts that element's sites, in the structure's order.", "Our list of phases has no other structure of this formula, so none was compared."], "structure": {"cell": {"a": 4.381, "c": 10.917}, "sites": [["La", "2g", 0, 0.5, 0.2259], ["Pd", "1a", 0, 0, 0], ["Pd", "1b", 0.5, 0.5, 0], ["Pd", "2g", 0, 0.5, 0.6503], ["Bi", "1c", 0.5, 0.5, 0.5], ["As", "1d", 0, 0, 0.5], ["As", "2g", 0, 0.5, 0.874]], "relaxed_in": "r²SCAN", "before_relaxation": {"source": "a calculated one from the Alexandria database", "space_group": "P-4m2", "cell": {"a": 4.385, "c": 11.075}, "sites": [["La", "2g", 0, 0.5, 0.2231], ["Pd", "1a", 0, 0, 0], ["Pd", "1b", 0.5, 0.5, 0], ["Pd", "2g", 0, 0.5, 0.6517], ["Bi", "1c", 0.5, 0.5, 0.5], ["As", "1d", 0, 0, 0.5], ["As", "2g", 0, 0.5, 0.8738]]}}, "values": {"formation_energy_eV_per_atom": -0.906, "energy_above_hull_meV_per_atom": 80, "cohesive_energy_eV_per_atom": 4.42, "band_gap_eV": 0.0, "states_at_fermi_level_per_eV_per_atom": 0.59, "unenhanced_sommerfeld_coefficient_mJ_per_K2_per_mol_of_atoms": 1.39, "density_g_per_cm3": 9.01, "volume_Å3_per_atom": 20.95, "magnetic_order": "none", "formation_energy_with_spin_orbit_eV_per_atom": -0.893, "band_gap_with_spin_orbit_eV": 0.0, "states_at_fermi_level_with_spin_orbit_per_eV_per_atom": 0.56, "dimensions_of_bonding": 3, "is_polar": false, "nearest_neighbours_Å": {"Pd–As": 2.44, "Pd–Bi": 2.74, "La–As": 3.28}, "neighbours": {"La": "6 As (4 at 3.28 and 2 at 3.71 Å), 8 Pd (4 at 3.30 and 4 at 3.38 Å) and 2 Bi at 3.71 Å [1 more As at 3.84 Å]", "Pd1 and Pd2": "4 As at 2.59 Å, 4 Pd at 3.10 Å and 4 La at 3.30 Å [PdAs₄ tetrahedron, angles 106 to 116°]", "Pd3": "3 As (1 at 2.44 and 2 at 2.74 Å), 2 Bi at 2.74 Å and 4 La at 3.38 Å", "Bi": "4 Pd at 2.74 Å, 4 As at 3.10 Å and 4 La at 3.71 Å", "As1": "4 Pd at 2.74 Å, 4 Bi at 3.10 Å and 4 La at 3.71 Å [distorted AsPd₄Bi₄La₄ cuboctahedron]", "As2": "5 Pd (1 at 2.44 and 4 at 2.59 Å) and 4 La at 3.28 Å"}, "lowest_mixture_of_other_formulas": [{"formula": "LaPd2As2", "space_group": "P4/nmm", "share_of_atoms": 0.5, "formation_energy_eV_per_atom": -1.013, "structure_is_by_analogy": true}, {"formula": "LaPdAs", "space_group": "P6_3/mmc", "share_of_atoms": 0.3, "formation_energy_eV_per_atom": -1.398, "structure_is_from": "the Materials Project"}, {"formula": "PdBi", "space_group": "P6_3/mmc", "share_of_atoms": 0.2, "formation_energy_eV_per_atom": -0.298, "structure_is_from": "the Materials Project"}], "energy_above_that_mixture_meV_per_atom": 80}, "notes_on_the_results": {"notes": ["Through its 6 As, La shares faces with 2 La, edges with 2 La, 9 Pd and 2 Bi, and corners with 8 La (La–As–La 131 to 141°), 10 Pd and 4 Bi. Through their 4 As, Pd1 and Pd2 each share edges with 4 La and 4 Pd, and corners with 8 La and 8 Pd (Pd–As–Pd 116 to 122°). Through its 3 As, Pd3 shares edges with 5 La and 2 Bi, and corners with 2 La, 10 Pd (Pd–As–Pd 106 to 122°) and 4 Bi. Through its 4 As, Bi shares edges with 4 La, 4 Pd and 4 Bi, and corners with 8 La, 8 Pd and 4 Bi (Bi–As–Bi 180°).", "The formation energy is relative to double hcp La, fcc Pd (ferromagnetic in r²SCAN, unlike the real metal; the moments lower that metal by about 10 meV per Pd atom), rhombohedral Bi and black As (not its usual form).", "No lower state came from starting with parallel or opposed spins."]}, "run_times": {"relaxation_and_ground_state": ["The learned potential PET-MAD, first guess at the structure, which DFT may not use (10 atoms): 15 s on 4 vCPUs (AMD EPYC).", "Our DFT code, r²SCAN single point, 11 runs: from 15 s (10 atoms, 144 k-points, light settings) to 42 s (20 atoms, 72 k-points, spin-polarised, light settings) on 4 vCPUs (AMD EPYC), summing to 4.9 min.", "Our DFT code, r²SCAN single point (20 atoms, 72 k-points, spin-polarised, light settings): 17 s on 16 vCPUs (AMD EPYC).", "Our DFT code, r²SCAN relaxation, 2 runs (10 atoms): 11 s (196 k-points, 4 steps) and 17 s (432 k-points, 5 steps) on 16 vCPUs (AMD EPYC).", "Our DFT code, r²SCAN single point with band energies (10 atoms, 256 k-points, bands at 121 k-points): 16 s on 16 vCPUs (AMD EPYC).", "Our DFT code, r²SCAN single point with density of states (10 atoms, 147 k-points, 1,176-point k-mesh for the density of states): 16 s on 16 vCPUs (AMD EPYC).", "Our DFT code, r²SCAN+SOC single point with density of states (10 atoms, 147 k-points, 1,176-point k-mesh for the density of states): 27 s on 16 vCPUs (AMD EPYC).", "Together these used 48 vCPU-minutes."]}}